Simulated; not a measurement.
{"formula": "PSe", "space_group": "C2/m", "property": "orbital make-up of the electronic states", "method": {"name": "r²SCAN+rVV10, with Löwdin's projections of the states", "program": "our DFT code", "known_error": "In our tests on 61 crystals, our DFT code and VASP agreed within 0.05 eV on a centre and 1 point on a share nine times in ten, but another choice of orbitals often changes a share by 10 to 60% of itself, and typically moves a centre by 0.1 eV, or by 0.3 for an early metal's d and 0.7 for a metal's p."}, "notes": ["Our DFT code projects the states on free atoms' orbitals, made orthogonal by Löwdin's method, and our own script averages over energy, so counts and shares are approximate.", "A shell's centre is the mean energy of the middle 80% of its filled states, over all its element's atoms, and its marks are the means around their 10% and 90% points. Its count includes its share of the bonds, so a formally empty shell has one too.", "Energies are from the valence-band top, and states are counted down to −17 eV. A shell may have gaps between its marks, so its centre is a mean and needn't be a level. Weight in a distant band can pull a mark far out, and the centre too.", "The shares of the highest filled and the lowest empty state are means over any states that are degenerate with them. Those within 0.3 eV can differ, since a flatter band nearby can outweigh that state.", "The rest of the states lies in shells that aren't named, such as most elements' outer s, or in no orbital, as between the atoms.", "These states are calculated without spin–orbit coupling, which would split Se 4p.", "The remaining notes are on the crystal's structure and ground state.", "The gap in r²SCAN+rVV10 is typically 20 to 30% too narrow, by our tests."], "caution": "The crystal's structure or ground state is in some doubt; see the notes after the results.", "structure": {"cell": {"a": 10.965, "b": 3.349, "c": 6.811, "beta": 118.79}, "sites": [["P", "4i", 0.0592, 0, 0.1867], ["Se", "4i", 0.2911, 0, 0.7963]], "relaxed_in": "r²SCAN+rVV10", "starting_structure": "a calculated one from the Alexandria database"}, "values": {"filled_shells": {"P 3p": {"electrons_per_atom": 3.1, "centre_eV": null, "lower_mark_eV": null, "upper_mark_eV": -1.3}, "Se 4p": {"electrons_per_atom": 4.2, "centre_eV": -3.3, "lower_mark_eV": -7.6, "upper_mark_eV": -1.0}}, "shares_within_0.3_eV_of_the_valence_band_top_percent": {"Se 4p": 51, "P 3p": 42, "the rest": 8}, "shares_within_0.3_eV_of_the_conduction_band_bottom_percent": {"P 3p": 48, "Se 4p": 31, "the rest": 22}, "shares_of_the_highest_filled_state_percent": {"Se 4p": 46, "P 3p": 46, "the rest": 8}, "shares_of_the_lowest_empty_state_percent": {"P 3p": 49, "Se 4p": 25, "the rest": 26}}, "ground_state": {"method": "r²SCAN+rVV10", "program": "our DFT code", "energy_above_hull_meV_per_atom": 76, "magnetic_order": "none"}, "notes_on_the_results": {"notes": ["Part of P 3p lies far down, among the s bands, which pull its lower mark down to −11.5 eV, and can pull its centre too, which comes out at −4.42 eV, so neither is given as a value.", "The remaining notes are on the crystal's structure and ground state.", "The crystal lies 76 meV per atom above another structure of this formula, one from the Materials Project in space group P2_1/c."]}, "run_times": {"this_property": ["Our DFT code, r²SCAN+rVV10 single point with density of states (4 atoms, 9×9×9 k-mesh, 19×19×19 k-mesh for the density of states): 37 s on 16 vCPUs (Intel Xeon)."]}}